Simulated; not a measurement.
{"formula": "CaP", "space_group": "P-62m", "property": "point defect", "of": {"defect": "Se on P's site", "site": ["P", "4h", "1/3", "2/3", 0.2007]}, "method": {"name": "r²SCAN supercell at one k-point, searched from several starting structures in PBEsol, corrected for its size, and set against HSE06's band edges", "program": "VASP 6.6.1, with our DFT code for the band edges and the permittivity, and pydefect 0.10.1 for the correction", "known_error": "Twenty donors' levels were 0.15 eV from measured ones on average, but the seven deeper than 0.1 eV were 0.4 off and the worst 1.4, and localised holes were up to 0.8 eV too deep; formation energies were 0.5 eV off for Schottky and Frenkel pairs, nearly all in halides, and a like calculation of neutral oxygen vacancies was 0.8 eV off."}, "notes": ["Charges from +1 to −1 were calculated, in a supercell of 48 atoms whose images lie 9.5 Å apart. There, at one mean-value k-point, away from Γ, VASP relaxed eleven defect structures with PBEsol, and then, with r²SCAN, the best at each charge that the defect held. A relaxation stops, often at its first step in the second functional, once it is predicted to gain under 4 meV more in the first or 8 meV in the second, and that gain is counted. One that runs out of steps may have up to 50 meV left. The size correction (after Kumagai and Oba) uses a static permittivity of 10.0 to 15.3 by axis. Of two sites it is on the one that is lowest at a charge of +1, by 0.11 eV in PBEsol. Its other charges were started only there, and on another site its levels may differ.", "Only the nearest neighbours are listed, so longer bonds may be left out."], "caution": "Some of these results are doubtful; see the notes after them.", "values": {"host_band_gap_eV": 1.0, "stable_charges": [0, -1], "further_charges_may_be_stable": true, "transition_levels": [{"charges": "0/-1", "above_valence_band_eV": 0.2, "below_conduction_band_eV": 0.8}], "formation_energy_with_fermi_level_at_valence_band_top_eV": {"+1": 1.46, "0": 1.32, "-1": 1.52}, "formation_energy_with_fermi_level_in_mid_gap_eV": 1.02, "growth_for_these_energies": {"favours_the_defect": "most", "chemical_potentials_from_elements_at_0_K_eV": {"Se": -2.49, "P": -0.41}, "in_equilibrium_with": ["solid CaSe from the Materials Project"]}, "unpaired_electrons": {"0": 1, "-1": 0}}, "structure": {"cell": {"a": 7.638, "c": 5.724}, "sites": [["Ca", "3f", 0.3083, 0, 0], ["Ca", "3g", 0.6428, 0, 0.5], ["P", "2e", 0, 0, 0.3042], ["P", "4h", "1/3", "2/3", 0.2007]], "relaxed_in": "r²SCAN", "starting_structure": "a calculated one from the Materials Project"}, "ground_state": {"method": "r²SCAN", "program": "our DFT code", "energy_above_hull_meV_per_atom": 0, "magnetic_order": "none"}, "notes_on_the_results": {"notes": ["Aligned by the mean electrostatic potential, HSE06's valence-band top lies 0.22 eV below r²SCAN's, and its conduction-band bottom 0.18 eV above r²SCAN's, whose gap is 0.61 eV with the supercell's settings. Unless it is said below, a deep level stays put while those edges move, so its depth changes by that edge's shift.", "At the level (0/−1) the hole is localised on and around one P (one with 6 Ca neighbours). Its energy is taken from the orbital that it empties, in the distorted cell with that orbital filled, since r²SCAN would spread it out, and moves with the valence-band top from r²SCAN to HSE06. In our tests holes that spread this far over their neighbours came out 0.2 to 0.3 eV too deep in a cell of the usual size. So this acceptor may really be shallow. It isn't known whether the defect can turn positive, since no starting structure put a second hole into the first one's distortion.", "At a charge of −1, it has 6 Ca at 2.89 to 2.91 Å and 2 P at 3.04 Å, where P had 1 P at 2.30 Å and 6 Ca at 2.89 to 3.00 Å, and lies 0.3 Å off the site. At a charge of 0 the defect has the localised hole. 40% of its orbital is on one P, with 17% on one Se and 20% in all on two more P, up to 5.3 Å away. The first P's 6 bonds to Ca, of 2.80 to 2.91 Å, lengthen by between 0.01 and 0.07 Å. Another bond of 2.63 Å, between two P, shortens by 0.29 Å. Farther out, two P at 2.74 to 5.37 Å move most, by 0.15 Å.", "The following capture's numbers are only for information, and aren't settled, since the carrier is loosely trapped, and in GaN such a one's emission came out 0.8 eV too low. At a charge of 0 the defect can capture an electron from the conduction-band bottom, which frees 0.80 eV. The atoms then move, by 2.1 amu^½ Å in mass-weighted distance, and give 0.45 eV to phonons, so the emission peaks at 0.36 eV. Of that relaxation, 0.09 eV is the correction for the cell's size, mostly for the ions' polarisation beyond it. The motion and its forces are only those within the cell. By the forces that set off that motion, the phonons' mean energy is 33 meV, and so the Huang–Rhys factor is 14. That makes the band 0.28 eV wide at half its height in the cold, and 0.38 eV at 300 K. The two states' parabolas cross 0.07 eV up, which is the classical barrier to capture without light. Any error in HSE06's gap passes into these energies.", "The supercell's shape and volume were held, and the strain around this Se reaches its images, so the formation energies may be too high or too low.", "The remaining notes are on the crystal's structure and ground state.", "At its size, the gap in r²SCAN is typically 20 to 40% too narrow, by our tests, and can be under half the real one."]}, "run_times": {"this_property": ["Our DFT code, r²SCAN single point (12 atoms, 36 k-points): 12 s on 4 vCPUs (Intel Xeon).", "Our DFT code, HSE06 single point with band energies (12 atoms, 80 k-points, bands at 2 k-points): 78 s on 16 vCPUs (Intel Xeon).", "Our DFT code, r²SCAN single point with band energies (12 atoms, 80 k-points, bands at 4 k-points): 11 s on 4 vCPUs (Intel Xeon).", "Our DFT code, r²SCAN DFPT Γ-point phonons, permittivity and Born charges with their ground state (12 atoms, 96 k-points, 288-point k-mesh for the density and further k-points of its own for the field's response): 81 s on 16 vCPUs (AMD EPYC).", "pydefect, finite-size charge corrections, 18 runs: 2 to 6 s each on 4 vCPUs (AMD EPYC), summing to 58 s.", "Its runs, timed or not, include those on the perfect crystal, and any on an element, but not those behind its hull of competing phases."]}}